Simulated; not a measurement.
{"formula": "Cs2C2O4", "space_group": "P2_1/c", "property": "band gap", "method": {"name": "HSE06, without phonons or spin–orbit coupling, but for the values that name the coupling", "program": "dft"}, "notes": ["HSE06's band edges were sought on its k-mesh, at points where the ground state's bands lie at or near their edges, and where its own levels pointed to a narrower gap. So a place that symmetry doesn't fix is usually taken from those bands, and is only rough.", "Coordinates of k are in the reciprocal axes of the conventional cell."], "caution": "The crystal's structure or ground state is in some doubt; see the notes after the results.", "structure": {"cell": {"a": 6.587, "b": 10.968, "c": 8.641, "beta": 97.28}, "sites": [["Cs", "4e", 0.2144, 0.2018, 0.0177], ["Cs", "4e", 0.2693, 0.5894, 0.1663], ["C", "4e", 0.1894, 0.5563, 0.7754], ["C", "4e", 0.3343, 0.6085, 0.6671], ["O", "4e", 0.046, 0.625, 0.8052], ["O", "4e", 0.2262, 0.0494, 0.3297], ["O", "4e", 0.2768, 0.6072, 0.5227], ["O", "4e", 0.5002, 0.152, 0.7657]], "relaxed_in": "r²SCAN", "starting_structure": "a measured one from the Crystallography Open Database"}, "values": {"band_gap_eV": 5.91, "gap_type": "indirect, but nearly direct", "valence_top_at": "near k = (0.49, 0, −0.32)", "conduction_bottom_at": "Γ", "least_direct_gap_eV": 5.94, "least_direct_gap_at": "Γ", "band_gap_with_spin_orbit_eV": 5.91}, "ground_state": {"method": "r²SCAN", "program": "dft", "energy_above_hull_meV_per_atom": 19, "band_gap_eV": 4.68, "magnetic_order": "none"}, "notes_on_the_results": {"notes": ["Spin–orbit coupling doesn't change the gap in r²SCAN on this structure, and so is taken not to change HSE06's.", "The remaining notes are on the crystal's structure and ground state.", "Learned potentials relaxed some other structures of this formula and put them higher, and DFT didn't calculate them, so one may still be lower."], "on_the_method": {"known_error": "In our tests on crystals other than halides to which it gave 4 to 6 eV, HSE06 missed 14 measured band gaps by 0.4 eV on average, nearly always too narrow, and 28 edges of absorption by as much, either way."}}, "run_times": {"this_property": ["HSE06 single point with band energies (32 atoms, 12 k-points, bands at 8 k-points): 50 s on 16 vCPUs (AMD EPYC).", "r²SCAN+SOC single point with band energies (32 atoms, 20 k-points, with a search for the band edges over many further k-points): 37 s on 16 vCPUs (AMD EPYC).", "Together these used 23 vCPU-minutes.", "Of these, the runs added for a study of the band edges with spin–orbit coupling (methods run: r²SCAN+SOC) used 9.9 vCPU-minutes.", "A calculation may also rest on runs that weren't added for it."]}}